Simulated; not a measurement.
{"formula": "Li3BN2", "space_group": "I4_1/amd", "property": "elastic stiffness", "method": {"name": "r²SCAN, from the stresses under strains of about 1% with the atoms relaxed, at 0 K", "program": "dft", "known_error": "In our tests of r²SCAN on semiconductors and insulators without moments, the bulk modulus was typically 6% from the measured one (167 crystals), and the shear modulus 4%, mostly too high (57)."}, "notes": ["The constants are the independent ones, in Voigt's notation, with x along a and y in the plane of a and b.", "The first three moduli are a polycrystal's, as Hill's means of Reuss's and Voigt's bounds, and they give the sound speeds and the Debye temperature. The hydrostatic bulk modulus is a single crystal's, in the limit of zero pressure. The minimum conductivity is Cahill's estimate of what vibrations alone would carry in the same solid fully disordered, at high temperature, and isn't the crystal's.", "An elastically stable crystal can still have unstable vibrations.", "The remaining notes are on the crystal's structure and ground state.", "The gap in r²SCAN is typically 20 to 30% too narrow, by our tests."], "structure": {"origin_choice": 2, "cell": {"a": 6.57, "c": 10.261}, "sites": [["Li", "8e", 0, 0.25, 0.0001], ["Li", "16g", 0.2752, 0.5252, 0.875], ["B", "8e", 0, 0.25, 0.2278], ["N", "16h", 0, 0.0464, 0.2233]], "relaxed_in": "r²SCAN", "starting_structure": "a calculated one from the Materials Project"}, "values": {"bulk_modulus_GPa": 73.5, "shear_modulus_GPa": 45.3, "young_modulus_GPa": 113, "poisson_ratio": 0.24, "elastically_stable": true, "elastic_constants_GPa": {"C11": 163, "C12": 70.5, "C13": 31.9, "C33": 101, "C44": 42.1, "C66": 47.8}, "density_g_per_cm3": 1.79, "hydrostatic_bulk_modulus_GPa": 69.8, "bulk_modulus_bounds_GPa": [69.8, 77.2], "shear_modulus_bounds_GPa": [44.7, 45.9], "universal_anisotropy_index": 0.23, "bulk_over_shear_modulus": 1.62, "young_moduli_along_x_y_z_GPa": [129, 129, 92.0], "linear_compressibilities_along_x_y_z_per_TPa": [3.21, 3.21, 7.9], "longitudinal_sound_speed_km_per_s": 8.65, "transverse_sound_speed_km_per_s": 5.03, "mean_sound_speed_km_per_s": 5.58, "debye_temperature_K": 792, "minimum_lattice_thermal_conductivity_W_per_m_K": 2.4}, "measured": ["Measured on Li3BN2 (α, tetragonal, P42212): density 1.747 g/cm³ (calculated from X-ray cell).", "Measured on Li3BN2 (α, tetragonal, P42212): density 1.75 g/cm³ (experimental density)."], "ground_state": {"method": "r²SCAN", "program": "dft", "energy_above_hull_meV_per_atom": 0, "magnetic_order": "none"}, "run_times": {"this_property": ["r²SCAN relaxation in a fixed cell for the elastic constants, 5 runs (24 atoms, 5×5×5 k-mesh): from 6 s (1 step) to 21 s (5 steps) on 16 vCPUs (AMD EPYC), summing to 61 s."]}}